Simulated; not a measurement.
{"formula": "NdAlGe", "space_group": "I4_1md", "property": "relaxed structure and ground state", "method": {"name": "revPBE+D3", "program": "our DFT code", "in_general": "The crystal is relaxed with density functional theory in our DFT code, a plane-wave PAW code, using revPBE+D3, with spin. That is revPBE, a GGA functional, with the D3(BJ) correction for dispersion forces. DFT starts from a learned potential's guess (PET-MAD or PET-OMat) where that lies near the starting structure, and from the starting structure too where the guess goes far. A few collinear magnetic orders are tried wherever a moment survives, and the relaxation keeps the starting symmetry unless such an order lowers it. All this is at 0 K, for perfectly ordered crystals, without zero-point energy, spin–orbit coupling or a Hubbard U.", "caveats": ["Holding 4f in the core can leave false steps in formation energy against La and Lu, which keep it in the valence. We haven't measured them in revPBE+D3. A frozen 4f shell overstates the lanthanides' contraction. In our r²SCAN tests against measured cells, insulators' volumes were typically 2% too large with Pr or Nd and 1 to 2% too small with Dy to Tm, against 0.5% too large with Y, La or Lu.", "Our PAW files hold the 4f electrons of Nd in the core, as those of a trivalent ion, so its 4f moments and levels are left out unless a method treats that shell by name."]}, "notes": ["Nd is calculated as trivalent, with its 4f electrons held in the core, so their moment and levels are left out. Its PAW file is pslibrary's, regenerated by Quantum ESPRESSO 7.5's atomic code with an added f projector that was set by agreement with VASP.", "Holding 4f in the core can leave false steps in formation energy against La and Lu, which keep it in the valence. We haven't measured them in revPBE+D3. A frozen 4f shell overstates the lanthanides' contraction. In our r²SCAN tests against measured cells, insulators' volumes were typically 2% too large with Pr or Nd and 1 to 2% too small with Dy to Tm, against 0.5% too large with Y, La or Lu."], "values": {"volume_Å3_per_atom": 21.43, "density_g_per_cm3": 6.3, "formation_energy_eV_per_atom": -0.717, "band_gap_eV": 0.0, "magnetic_order_without_4f_moments": "none"}, "structure": {"cell": {"a": 4.193, "c": 14.628}, "sites": [["Nd", "4a", 0, 0, 0], ["Al", "4a", 0, 0, 0.416], ["Ge", "4a", 0, 0, 0.5816]], "relaxed_in": "revPBE+D3", "starting_structure": "a calculated one from the Materials Project", "before_relaxation": {"space_group": "I4_1md", "cell": {"a": 4.268, "c": 14.655}, "sites": [["Nd", "4a", 0, 0, 0], ["Al", "4a", 0, 0, 0.416], ["Ge", "4a", 0, 0, 0.5821]]}}, "notes_on_the_results": {"notes": ["Relaxed NdAlGe: space group I4_1md, 6 atoms in the primitive cell, 21.43 Å³ per atom, 6.30 g/cm³", "Neighbours: Nd has 6 Ge (4 at 3.20 and 2 at 3.24 Å) and 6 Al at 3.21 Å. Al has 3 Ge (1 at 2.42 and 2 at 2.43 Å) and 6 Nd at 3.21 Å. Ge has 3 Al (1 at 2.42 and 2 at 2.43 Å) and 6 Nd (4 at 3.20 and 2 at 3.24 Å).", "Formation energy: −0.717 eV per atom, from double hcp Nd (space group P6_3/mmc), fcc Al (space group Fm-3m) and Ge (space group Fd-3m).", "Magnetism: no moments. No lower state came from starting with parallel spins. Nd's 4f moment is left out, since its 4f electrons are held in the core.", "Band gap (revPBE+D3): none, as the valence and conduction bands overlap, by at least 0.24 eV. The density of states at the Fermi level, averaged over about 0.1 eV, is 0.05 per eV per atom."]}, "run_times": {"this_calculation": ["Our DFT code, revPBE+D3 single point, 5 runs (6 atoms): from 4 s to 17 s (both of those: 243 k-points, spin-polarised, light settings) on 4 vCPUs, summing to 48 s.", "Our DFT code, revPBE+D3 relaxation, 2 runs (6 atoms): 9 s (147 k-points, 5 steps) and 18 s (400 k-points, 4 steps) on 4 vCPUs (AMD EPYC).", "Our DFT code, revPBE+D3 single point with band energies, 3 runs (6 atoms, 400 k-points): from 4 s (bands at 11 k-points) to 11 s (bands at 172 k-points) on 4 vCPUs (AMD EPYC), summing to 20 s.", "Our DFT code, revPBE+D3 single point with band energies (6 atoms, 400 k-points, bands at 546 k-points): 7 s on 16 vCPUs (AMD EPYC).", "s-dftd3, D3 dispersion energies at several volumes (6 atoms): 1 s on 4 vCPUs (Intel Xeon).", "Together these used 8.3 vCPU-minutes."]}}